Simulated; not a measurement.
{"formula": "Sr3BiP", "space_group": "Pnma", "property": "Bader charges", "method": {"name": "r²SCAN+rVV10, with Bader's analysis of the density", "program": "our DFT code", "known_error": "In our tests on over 100 crystals, our DFT code's and VASP's mean charges of an element differed by 0.01 e in the median, and by about 0.3 e at most, in perchlorates, where our DFT code's match a calculation with all the electrons."}, "notes": ["A Bader charge is not an oxidation state: in a salt it's usually smaller, and in an alloy it also counts how the atoms share the space.", "Our own script averages the atoms' charges, and gives any maximum of the density on a bond between two like atoms of a non-metal or metalloid to those atoms.", "The values leave out spin–orbit coupling.", "The remaining notes are on the crystal's structure and ground state.", "Without spin–orbit coupling, the gap in r²SCAN+rVV10 of a compound of Pb, Bi or Po can be far wider than the real one, as it is in PbTe and Bi₂Te₃.", "With spin–orbit coupling a gap in r²SCAN+rVV10 is usually too narrow, so it needn't be nearer the real one than the gap without."], "structure": {"cell": {"a": 8.311, "b": 11.267, "c": 7.872}, "sites": [["Sr", "4c", 0.043, 0.25, 0.1076], ["Sr", "8d", 0.1959, 0.0546, 0.6923], ["Bi", "4c", 0.4317, 0.25, 0.9802], ["P", "4a", 0, 0, 0]], "relaxed_in": "r²SCAN+rVV10", "starting_structure": "a guess, made by putting other elements into another crystal's structure, and relaxing or resizing it with learned potentials"}, "values": {"mean_charges_e": {"Sr": 1.39, "Bi": -2.05, "P": -2.12}, "mean_basin_volumes_Å3": {"Sr": 23.2, "Bi": 69.9, "P": 44.6}}, "ground_state": {"method": "r²SCAN+rVV10", "program": "our DFT code", "energy_above_hull_meV_per_atom": 0, "magnetic_order": "none"}, "run_times": {"this_property": ["Our DFT code, r²SCAN+rVV10 single point with Bader charges (20 atoms, 72 k-points): 21 s on 16 vCPUs (AMD EPYC)."]}}